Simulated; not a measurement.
{"formula": "Cs3NaMnCl6", "space_group": "R-3c", "property": "a calculation that gave no result", "of": {"calculation": "magnetocrystalline anisotropy", "settings": {"functional": "r2SCAN", "self-consistent": false}}, "method": {"name": "magnetocrystalline anisotropy, for the crystal as relaxed in r²SCAN+U+rVV10 (U = 1.7 eV on Mn)", "program": "dft"}, "notes": ["The remaining notes are on the crystal's structure and ground state.", "In our tests on five chlorides and bromides, the gap in r²SCAN with a U was up to 1.5 eV too narrow.", "r²SCAN+U+rVV10 can choose the wrong magnetic order, or give one to a crystal that really has none."], "caution": "The crystal's structure or ground state is in some doubt; see the notes after the results.", "structure": {"cell": {"a": 12.96, "c": 14.111}, "sites": [["Cs", "18e", 0.3755, 0, 0.25], ["Na", "6a", 0, 0, 0.25], ["Mn", "6b", 0, 0, 0], ["Cl", "36f", 0.0232, 0.1672, 0.389]], "relaxed_in": "r²SCAN+U+rVV10 (U = 1.7 eV on Mn)", "starting_structure": "a guess, made by putting other elements into another crystal's structure, and relaxing or resizing it with learned potentials"}, "ground_state": {"method": "r²SCAN+U+rVV10", "program": "dft", "energy_above_hull_meV_per_atom": 4, "magnetic_order": "antiferromagnetic", "kind_of_order_is_decided_in_this_method": false}, "notes_on_the_results": {"notes": ["The anisotropy is not settled, since the spins' response to spin–orbit coupling comes out unstable in second variation. Self-consistent runs, which don't need that response, weren't made. An unstable response may be the method's fault, or the calculated collinear order may be no minimum.", "The remaining notes are on the crystal's structure and ground state.", "The magnetic order is undecided, since the lowest states are too close to rank with confidence. The spins lie 7.1 Å or more apart and hardly couple, so they would be paramagnetic at all but the lowest temperatures.", "The gap depends on the order: in r²SCAN+U+rVV10 and on the same k-points, another state, with a net moment of 5.0 μB per formula unit, has a gap that is 0.15 eV narrower."]}, "run_times": {"this_calculation": ["r²SCAN single point with force-theorem magnetic anisotropy, stopped by an error, 3 runs (22 atoms, 3×3×3 k-mesh, spin-polarised): 45 s to 2.2 min each on 16 vCPUs, summing to 3.9 min.", "r²SCAN single point (22 atoms, 3×3×3 k-mesh, spin-polarised): 20 s on 16 vCPUs (Intel Xeon).", "pymatgen, Ewald sums of magnetic dipoles: 1 s on 4 vCPUs (AMD EPYC).", "Together these used 67 vCPU-minutes."]}}